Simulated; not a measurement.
{"formula": "Ti2NiZn3", "space_group": "P6/mmm", "property": "orbital make-up of the electronic states", "method": {"name": "r²SCAN, with Löwdin's projections of the states", "program": "our DFT code", "known_error": "In our tests on 61 crystals, our DFT code and VASP agreed within 0.05 eV on a centre and 1 point on a share nine times in ten, but another choice of orbitals often changes a share by 10 to 60% of itself, and typically moves a centre by 0.1 eV, or by 0.3 for an early metal's d and 0.7 for a metal's p."}, "notes": ["Our DFT code projects the states on free atoms' orbitals, made orthogonal by Löwdin's method, and our own script averages over energy, so counts and shares are approximate.", "A shell's centre is the mean energy of the middle 80% of its filled states, over all its element's atoms, and its marks are the means around their 10% and 90% points. Its count includes its share of the bonds, so a formally empty shell has one too.", "In our tests against measurement (in arXiv:1505.05245 and arXiv:2007.11150), r²SCAN put the d states of Zn and Cd 1.6 to 3.2 eV too high.", "Energies are from the Fermi level, and states are counted down to −12 eV, or −17 for Ti 3d and Zn 3d. A shell may have gaps between its marks, so its centre is a mean and needn't be a level. Weight in a distant band can pull a mark far out, and the centre too.", "Densities of states are of both spins, and are converged to about 5%, except beside narrow peaks and in dips. Those at the Fermi level are averaged over about 0.1 eV, so beside a steep edge they take in its tail.", "The rest of the states lies in shells that aren't named, such as most elements' outer s, or in no orbital, as between the atoms. Most metals' empty p shells aren't projected on, so their neighbours' counts and shares take in part of that weight.", "The remaining notes are on the crystal's structure and ground state.", "r²SCAN can give a metal moments that are too large, or that the real one lacks, and can choose the wrong order."], "values": {"filled_shells": {"Ti 3d": {"electrons_per_atom": 3.2, "centre_eV": -1.65, "lower_mark_eV": -4.7, "upper_mark_eV": -0.3}, "Ni 3d": {"electrons_per_atom": 8.9, "centre_eV": -1.95, "lower_mark_eV": -3.0, "upper_mark_eV": -1.1}, "Zn 3d": {"electrons_per_atom": 9.9, "centre_eV": -7.46, "lower_mark_eV": -7.9, "upper_mark_eV": -6.9}}, "states_at_the_fermi_level_per_eV_per_atom": 0.6, "mean_states_per_eV_per_atom_in_ranges_from_the_fermi_level": {"−1.5 to 0 eV": 0.83, "−0.3 to 0 eV": 0.63, "0 to 0.3 eV": 0.61, "0 to 1.5 eV": 0.84}, "shares_at_the_fermi_level_percent": {"Ti 3d": 58, "Ni 3d": 15, "Zn 3d": 1, "the rest": 26}, "states_at_the_fermi_level_per_eV_per_atom_of_its_element": {"Ti 3d": 1.04, "Ni 3d": 0.53, "Zn 3d": 0.015}}, "structure": {"cell": {"a": 8.394, "c": 2.786}, "sites": [["Ti", "1a", 0, 0, 0], ["Ti", "3f", 0.5, 0, 0], ["Ni", "2d", "1/3", "2/3", 0.5], ["Zn", "6m", 0.1683, 0.3366, 0.5]], "relaxed_in": "r²SCAN", "starting_structure": "a calculated one from the Alexandria database"}, "ground_state": {"method": "r²SCAN", "program": "our DFT code", "energy_above_hull_meV_per_atom": 96, "magnetic_order": "ferrimagnetic"}, "notes_on_the_results": {"notes": ["Within 1.5 eV of the Fermi level the density of states, per eV and atom and averaged over about 0.1 eV, is highest (1.21) at the lower end of that range. Within 1.5 eV of the Fermi level it is lowest (0.57) at −0.35 eV."]}, "run_times": {"this_property": ["Our DFT code, r²SCAN single point with density of states (12 atoms, 325 k-points, 1,863-point k-mesh for the density of states, spin-polarised): 55 s on 16 vCPUs (AMD EPYC)."]}}